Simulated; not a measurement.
{"formula": "K2NpSbO6", "space_group": "Fm-3m", "property": "refractive index and optical absorption", "method": {"name": "r²SCAN by independent particles, moved to HSE06's gap, without excitons, local fields, phonons or spin–orbit coupling", "program": "dft", "known_error": "We have no test on magnets, and in our tests on 54 other crystals with direct gaps over 1.2 eV, it missed the refractive index measured below the gap by 3% on average."}, "notes": ["Spin–orbit coupling, which is left out, splits a partly filled f shell, and may change the gap and this spectrum markedly.", "The onsets share the error of HSE06's gap. We have no test on such magnets, and in our tests on four magnetic dioxides of actinides HSE06 missed the measured gap by 0.3 eV on average.", "The remaining notes are on the crystal's structure and ground state.", "A partly filled 5f shell has several states in r²SCAN, and a calculation can end in one that is up to 0.1 eV per atom above the lowest, with another gap and another ranking of the magnetic orders.", "The ground state's moments on neptunium are the spins alone, without the orbital moments that spin–orbit coupling brings. The real moments on neptunium, and their order, may be quite different, or they may vanish.", "r²SCAN puts the filled 5f levels of neptunium too high and the empty ones too low, so the real gap may be much wider than r²SCAN's, as it was by 1.5 to 2 eV in our tests of three dioxides.", "r²SCAN can choose the wrong magnetic order, or give one to a crystal that really has none."], "caution": "Some of these results are doubtful; see the notes after them.", "values": {"refractive_index_at_long_wavelengths": 1.97, "electronic_permittivity": 3.88, "refractive_index_at_589_nm": 2.03, "abbe_number": null, "onset_of_direct_absorption_at_1_per_μm_eV": 2.66, "onset_above_band_gap_eV": 0.56, "onset_of_direct_absorption_at_10_per_μm_eV": 4.56, "direct_absorption_at_589_nm_per_μm": 0, "efficiency_of_an_ideal_solar_cell_0.5_μm_thick_by_direct_absorption_percent": 7.0}, "structure": {"cell": {"a": 8.259}, "sites": [["K", "8c", 0.25, 0.25, 0.25], ["Np", "4a", 0, 0, 0], ["Sb", "4b", 0.5, 0.5, 0.5], ["O", "24e", 0.2587, 0, 0]], "relaxed_in": "r²SCAN", "starting_structure": "a calculated one from the Alexandria database"}, "ground_state": {"method": "r²SCAN", "program": "dft", "energy_above_hull_meV_per_atom": 15, "magnetic_order": "ferromagnetic", "kind_of_order_is_decided_in_this_method": false}, "notes_on_the_results": {"notes": ["Every transition is moved up by 1.92 eV, which makes the least direct gap 2.55 eV, as in HSE06. The band gap in HSE06 is 2.10 eV, and without phonons nothing is absorbed between the two.", "The transition across r²SCAN's least direct gap, at L, is forbidden or nearly so: its Kane energy 2|p|²/m is under 0.01 eV. No transition at that point up to 3.0 eV higher has a mean Kane energy of 1 eV.", "Some polarisation reaches 1 per μm at 2.62 eV, and at 3.05 eV all of them do, a spread of 0.42 eV.", "Up to 10 eV, the mean ε₂, smoothed by 0.1 eV, has peaks of 0.61 at 3.3 eV, 1.8 at 5.2 eV, 3.9 at 6.8 eV and 3.4 at 8.0 eV.", "The mean index rises by 0.0808 from 656 to 486 nm, for an Abbe number of 12.8, which doesn't count, since the crystal absorbs at or near those wavelengths.", "Sunlight (AM1.5G) offers 12.5 mA/cm² above the band gap of 2.10 eV, of which a film 500 nm thick on a mirror, with no reflection at its front, absorbs 4.3 by direct transitions. With only the radiative loss of a perfect absorber with that gap, a film's efficiency would be 7.0%. With so indirect a gap a real film also absorbs with a phonon's help, as silicon does, and could be far more efficient. That is as uncertain as the absorption near the edge.", "The shift exceeds the gap that it corrects, so the strength of the absorption near the edge is uncertain. Where that absorption is strong, the index is uncertain too, even at long wavelengths. In a magnet one shift for all transitions is crude, and those within an ion's own shell, which colour many such crystals, are missing. Its magnetic order, with its orbitals, has less symmetry than the given structure, and so adds to any difference between polarisations. Domains, or warmth, would average that part out. With Np, spin–orbit coupling could lower the edge by anything from almost nothing to about 1.2 eV, and no value from this spectrum is corrected for that. If p, d or f levels of Np and Sb form a band edge, spin–orbit coupling mixes them, which can brighten a weak or forbidden transition, though not one that parity forbids, and can shrink the spread between polarisations. r²SCAN misplaces the f levels of Np, so the transitions from or to them are unreliable.", "The order of its spins splits polarisations that the given structure makes alike, so the spread of the onsets is unsure, and the birefringence may owe something to that order.", "The remaining notes are on the crystal's structure and ground state.", "A distortion to a lower symmetry strains the crystal by up to 0.4%, which is averaged out in the structure that is given."]}, "run_times": {"this_property": ["HSE06 single point, 2 runs (10 atoms, 4×4×4 k-mesh, spin-polarised): 49 s to 4.5 min each on 16 vCPUs (Intel Xeon).", "PBEsol+U single point, 2 runs (10 atoms, 16 k-points, spin-polarised): 5 to 6 s each on 4 vCPUs (Intel Xeon).", "PBEsol+U search for the lowest filling of the orbitals (10 atoms, 16 k-points, spin-polarised, light settings): 71 s on 4 vCPUs (Intel Xeon).", "HSE06 single point, with its SCF unconverged (10 atoms, 4×4×4 k-mesh, spin-polarised): 48 s on 16 vCPUs (Intel Xeon).", "r²SCAN single point with independent-particle optics, 2 runs (10 atoms, 320 k-points, spin-polarised): 36 s (1 k-point for the optics, 26 empty bands) and 4.8 min (43 empty bands, k·p interpolation between the k-points) on 4 vCPUs (Intel Xeon).", "Together these used 2.1 vCPU-hours."]}}